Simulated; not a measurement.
{"formula": "Hf5Fe4Pd", "space_group": "P4/mmm", "property": "magnetic ground state among collinear orders", "method": {"name": "r²SCAN", "program": "dft", "known_error": "On metals of V to Ni other than oxides and halides in our tests, it told rightly whether a magnet has a net moment or is an antiferromagnet in 82 of 96, made strong magnets' net moments 14% too large on average, and gave moments to 13 of 22 that have no magnetic order. Its competing phases and elements may have used any of our builds. Put on one zero, their energies agreed within 0.13 meV per atom in nine of ten, but about one magnetic run in fifty ended in another state."}, "notes": ["The moments are spins alone, and a site's is that within a sphere whose radius is about 0.4 of its atom's shortest bond.", "A label such as Hf2 counts that element's sites, in the structure's order.", "The values with spin–orbit coupling rest on a further run, with no atom moved and the spins started along c. All the others leave it out.", "r²SCAN puts the magnetic metals Cr, Fe and Co too low in energy beside many of their compounds, so one that has been made can seem unstable, most of all where that element is among its competing phases.", "Plain r²SCAN's moments in the antiferromagnetic metals that we tested were about right where the measured ones are large, but 1 to 2 μB too high where those are about 2 μB or less. Plain r²SCAN also gives moments, small or large, to many metals that have no magnetic order."], "caution": "Some of these results are doubtful; see the notes after them.", "values": {"magnetic_order": "antiferromagnetic", "kind_of_order_is_decided_in_this_method": false, "net_moment_μB_per_formula_unit": 0.0, "site_moments_μB": {"Hf2": [0.29, -0.29], "Hf3": [0.17, -0.17], "Fe1": [1.06, -1.06], "Fe2": [1.38, -1.38], "Pd": [0.09, -0.09]}, "with_spin_orbit": {"sizes_of_spin_moments_μB": {"Hf": {"from": 0.0, "to": 0.28}, "Fe": {"from": 1.01, "to": 1.39}}}, "without_it_on_the_same_k_points": {"sizes_of_spin_moments_μB": {"Hf": {"from": 0.0, "to": 0.29}, "Fe": {"from": 1.01, "to": 1.39}}}, "list_of_orders": [{"order": "the ground state's order (spins opposed in all of the Fe1–Fe1 pairs at 3.11 Å, none at 3.16 Å, none of the Fe1–Fe2 pairs at 3.18 Å and none of the Fe2–Fe2 pairs at 6.59 Å)", "energy_meV_per_magnetic_atom": -1.9}, {"order": "parallel spins (0.3 to 1.4 μB on Fe)", "energy_meV_per_magnetic_atom": 0}, {"order": "spins opposed in all of the Fe1–Fe1 pairs at 3.11 Å, none at 3.16 Å, all of the Fe1–Fe2 pairs at 3.18 Å and none of the Fe2–Fe2 pairs at 6.59 Å", "energy_meV_per_magnetic_atom": 1.5}]}, "structure": {"cell": {"a": 3.171, "c": 15.994}, "sites": [["Hf", "1a", 0, 0, 0], ["Hf", "2g", 0, 0, 0.194], ["Hf", "2g", 0, 0, 0.3883], ["Fe", "2h", 0.5, 0.5, 0.0974], ["Fe", "2h", 0.5, 0.5, 0.2961], ["Pd", "1d", 0.5, 0.5, 0.5]], "relaxed_in": "r²SCAN", "starting_structure": "a calculated one from the Alexandria database"}, "ground_state": {"method": "r²SCAN", "program": "dft", "energy_above_hull_meV_per_atom": 71}, "notes_on_the_results": {"notes": ["By their coarse meshes of k-points, the list's energies can be several meV off.", "The magnetic order is undecided, since the lowest states are too close to rank with confidence. One of them has a net moment of 1.8 μB per formula unit, and the values are for another. Spins are opposed in all of the Fe1–Fe1 pairs at 3.11 Å and in none at 3.17 Å.", "This is the lowest state found from 31 collinear starts. The list's distances and energies, per Fe, are from rougher runs with fewer k-points, on the structure relaxed from parallel spins. With the two compared states relaxed and with the full k-points, this state lies 2.2 meV per Fe below parallel spins. The list leaves out further states, from +4.6 up."]}}